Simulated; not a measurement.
{"formula": "NbPtGa", "space_group": "F-43m", "property": "Bader charges", "method": {"name": "r²SCAN, with Bader's analysis of the density", "program": "our DFT code", "known_error": "In our tests on over 100 crystals, our DFT code's and VASP's mean charges of an element differed by 0.01 e in the median, and by about 0.3 e at most, in perchlorates, where our DFT code's match a calculation with all the electrons."}, "notes": ["A Bader charge is not an oxidation state: in a salt it's usually smaller, and in an alloy it also counts how the atoms share the space.", "Our own script averages the atoms' charges, and gives any maximum of the density on a bond between two like atoms of a non-metal or metalloid to those atoms.", "The values leave out spin–orbit coupling.", "The remaining notes are on the crystal's structure and ground state.", "In an intermetallic compound, boride, carbide or silicide of a transition metal, the gap in r²SCAN can be too wide as well as too narrow.", "With spin–orbit coupling a gap in r²SCAN is usually too narrow, so it needn't be nearer the real one than the gap without."], "structure": {"cell": {"a": 6.027}, "sites": [["Nb", "4a", 0, 0, 0], ["Pt", "4c", 0.25, 0.25, 0.25], ["Ga", "4b", 0.5, 0.5, 0.5]], "relaxed_in": "r²SCAN", "starting_structure": "a calculated one from the Alexandria database"}, "values": {"mean_charges_e": {"Nb": 1.51, "Pt": -1.81, "Ga": 0.29}, "mean_basin_volumes_Å3": {"Nb": 14.6, "Pt": 24.7, "Ga": 15.4}}, "ground_state": {"method": "r²SCAN", "program": "our DFT code", "energy_above_hull_meV_per_atom": 0, "magnetic_order": "none"}, "run_times": {"this_property": ["Our DFT code, r²SCAN single point with Bader charges (3 atoms, 9×9×9 k-mesh): 7 s on 4 vCPUs (AMD EPYC)."]}}